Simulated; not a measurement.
{"material": "amorphous SiO₂/largely crystalline HfO₂ with an oxide layer of 75% Tc and 25% Ba", "family": "dipole layers between amorphous silica and largely crystalline hafnia", "design": {"dopant": "Tc", "codopant": "Ba", "share": 25}, "added_cations_1e14_per_cm2": {"Ba": 1.81, "Tc": 5.44}, "method": "Learned potentials made this structure. NEP89 quenched the two films, and PET-MAD relaxed them, and then, with every mass set to 25 u, melted the middle of the stack at 5000 K, held it at 3200 K for 4.5 ps, cooled it to 1400 K in 9 ps and then to 100 K, and relaxed it. r²SCAN at 500 eV (PAW, Γ point, dipole correction) then relaxed it for up to 12 steps, towards 0.12 eV/Å. Atoms tagged 0 stayed where the potentials put them, and those tagged 2 moved as one body. The undoped stacks' and crystalline oxides' values were calculated beforehand in the DFT code, with the same PAW files. A threshold shift is the vacuum step of a blank, which is the same stack with a layer of HfO₂, less this stack's. In trials with Tc alone, no chain of bonds joined the silica to the hafnia in 8 of 11 cells. The shift of such a cell is that of two separate faces with the oxide between them, and not of a bonded gate stack.", "check_against_measurements": "This method missed its check: for six elements, differences between mean shifts were 0.32 V off, where 0.25 was allowed and predicting no change gives 0.44. That supports a large change's direction, and not its size. The other quantities are unchecked. No measured shift was compared for Ba. No measured shift was compared for Tc.", "limits": "There is no silicon channel, gate metal or fixed charge, and the layer was put at the interface by hand. The potentials have no explicit long-range electrostatics. PET-MAD's energies favour large dipoles more than r²SCAN's do, so it probably exaggerates differences between layers. The slab's free faces can set its gap. The melt's height is fixed by an assumed volume for each oxide, which the added thickness mostly repeats.", "note": "This is one small glass. Its step scatters from glass to glass by 0.6 to 1.2 V, depending on the layer, so only the mean of many is a prediction. A state's shares are as the DFT code divides it among the atoms, and another division would give other shares.", "zero_of_the_shifts": "The blank only adds HfO₂ to HfO₂, which should shift nothing, yet its vacuum step lies 0.26 ± 0.05 V from that of the stack with no layer, for an unknown cause. So the zero of these shifts is unsure by about that much, and those from the blank were mostly more negative than the measured ones.", "left_out_of_the_mean_because": "the gap was under 0.2 eV", "r2SCAN": {"vacuum_step_hafnia_less_silica_eV": -0.7, "slab_gap_eV": 0.061, "highest_filled_state_shares": {"O": 0.92, "Si": 0.0, "Hf": 0.0, "Tc": 0.06, "Ba": 0.02}, "lowest_empty_state_shares": {"O": 0.5, "Si": 0.01, "Hf": 0.01, "Tc": 0.48, "Ba": 0.0}, "threshold_shift_V": -0.996, "largest_force_left_eV_per_angstrom": 0.153, "dopants": {"Ba": {"effective_coordination_number": 4.22, "oxygen_bond_angstrom": 2.578, "share_of_its_oxygens_on_Si": 0.12, "share_of_its_oxygens_on_Hf": 0.12}, "Tc": {"effective_coordination_number": 4.04, "oxygen_bond_angstrom": 1.743, "share_of_its_oxygens_on_Si": 0.04, "share_of_its_oxygens_on_Hf": 0.52}}, "Si_O_Si_bridges": 47, "oxygens_on_one_Si": 2, "O_O_bonds": 1}, "structure_from_the_learned_potentials": {"cell_angstrom": [10.5, 10.5, 32.0], "elements": "O O O O O Si Si O O O O O O O Si O O Si O O O Si Si Si Si O O Si O O O Si O Si O O O O O O O Si O O O Si O Si O O Si Si O O Si O Si O O Si Si O O O Si O Si O O Si O Si O O O O Hf Hf O Hf Hf O O O O O O O O Hf O O Hf Hf O Hf O Hf Hf O O O Hf O Hf Hf O Hf O Hf O O O O Hf O Hf Hf O Hf O Hf O Hf O O O O O O O O O O O O O O O Hf Hf Hf O O O O O Tc Tc O O Tc O O O O O O O O O Tc O Tc Tc O O O O O Ba Ba O O O", "tags": "0001000011000001111000010111010011111001001001101011111011010011100111102112122122111112222121222111112112221121221212221112111222121122212121121111111111111111111111111111111", "positions_angstrom": [[8.595, 2.858, 5.405], [7.49, 2.323, 7.715], [4.572, 2.184, 8.0], [4.875, 6.346, 11.934], [8.938, 7.068, 8.656], [7.246, 3.088, 6.306], [4.482, 1.883, 6.41], [7.182, 4.684, 6.589], [7.916, 3.208, 12.024], [4.926, 0.08, 9.537], [0.291, 10.341, 8.07], [3.583, 8.041, 5.953], [9.866, 8.601, 6.363], [5.073, 6.066, 6.517], [10.054, 2.414, 6.007], [10.226, 4.683, 11.82], [2.171, 5.988, 12.179], [4.957, 1.689, 9.486], [3.812, 2.259, 10.483], [5.875, 2.416, 5.726], [7.478, 7.368, 6.555], [3.532, 6.531, 6.557], [8.811, 2.454, 8.637], [5.474, 7.785, 11.348], [6.568, 6.095, 7.092], [8.938, 3.699, 9.633], [2.531, 10.115, 10.648], [3.855, 2.384, 12.094], [2.935, 6.519, 8.078], [3.47, 4.982, 10.108], [10.207, 0.818, 5.669], [3.209, 9.513, 6.541], [3.601, 3.936, 12.512], [10.077, 8.937, 11.884], [0.636, 10.025, 12.483], [2.698, 1.363, 12.678], [9.011, 1.143, 9.573], [2.65, 5.409, 5.743], [6.499, 6.269, 8.713], [6.38, 2.106, 10.204], [4.184, 0.282, 6.165], [2.167, 3.931, 6.284], [1.021, 5.796, 9.836], [8.343, 9.506, 8.182], [10.048, 2.59, 7.617], [7.69, 6.723, 9.695], [5.382, 2.124, 12.615], [9.527, 10.202, 9.079], [8.065, 5.689, 10.874], [0.786, 3.398, 5.581], [3.597, 5.345, 11.683], [2.294, 10.23, 12.281], [9.838, 9.282, 10.34], [4.296, 8.223, 10.336], [0.712, 5.969, 11.431], [2.064, 4.099, 7.919], [3.678, 9.548, 9.649], [3.014, 9.185, 13.182], [1.741, 9.798, 5.945], [8.785, 4.273, 11.12], [8.673, 8.107, 7.387], [3.147, 9.31, 8.143], [0.088, 7.383, 11.92], [5.898, 8.834, 12.537], [7.25, 9.638, 12.978], [3.262, 2.797, 5.88], [2.335, 5.307, 8.99], [6.909, 7.844, 10.56], [7.394, 0.613, 12.324], [6.787, 2.022, 11.79], [8.684, 8.942, 12.713], [0.245, 10.005, 6.479], [4.034, 2.748, 26.528], [4.191, 4.402, 21.421], [5.562, 2.572, 22.952], [1.592, 2.747, 26.589], [0.976, 1.107, 22.189], [2.742, 4.496, 26.163], [9.242, 7.996, 24.574], [3.36, 8.152, 22.506], [0.153, 6.246, 25.064], [9.282, 9.751, 26.525], [5.536, 6.267, 22.966], [1.102, 0.878, 20.284], [1.052, 7.529, 18.805], [5.028, 9.638, 22.981], [2.72, 5.956, 19.942], [9.282, 2.751, 26.527], [6.84, 2.748, 26.582], [2.741, 0.996, 26.162], [6.522, 0.999, 24.764], [7.96, 3.341, 22.554], [7.988, 4.498, 26.156], [2.524, 4.399, 22.632], [1.592, 9.745, 26.587], [0.155, 2.748, 25.058], [9.244, 1.004, 24.571], [5.048, 8.419, 18.983], [4.375, 0.932, 22.234], [0.189, 2.908, 22.955], [0.548, 4.893, 18.462], [4.619, 6.614, 18.345], [2.741, 7.995, 26.164], [1.566, 8.015, 21.382], [9.606, 4.622, 22.204], [5.403, 6.249, 25.054], [6.517, 4.499, 24.765], [7.988, 7.997, 26.156], [4.622, 7.886, 20.958], [8.23, 10.066, 20.36], [3.994, 0.999, 24.577], [7.855, 5.806, 22.033], [6.841, 6.249, 26.58], [4.034, 9.751, 26.534], [10.094, 8.084, 22.19], [3.993, 8.002, 24.578], [1.568, 9.489, 19.923], [7.991, 0.999, 26.154], [1.27, 0.997, 24.773], [0.157, 9.746, 25.058], [10.45, 6.257, 23.03], [7.771, 1.426, 22.853], [8.014, 3.884, 17.82], [5.404, 2.748, 25.056], [9.256, 3.672, 20.229], [8.253, 1.324, 19.067], [2.746, 2.25, 22.468], [1.268, 4.499, 24.777], [1.594, 6.246, 26.595], [4.037, 6.249, 26.531], [0.286, 9.793, 22.998], [6.842, 9.749, 26.582], [3.304, 1.4, 17.437], [2.73, 10.164, 21.913], [9.239, 4.504, 24.572], [3.99, 4.502, 24.574], [9.282, 6.248, 26.536], [6.658, 0.566, 21.48], [1.27, 7.992, 24.776], [6.625, 7.444, 21.67], [5.403, 9.749, 25.059], [6.212, 4.463, 22.161], [6.854, 8.585, 19.892], [6.519, 7.999, 24.766], [0.618, 5.307, 14.772], [4.386, 1.305, 20.123], [9.79, 1.001, 16.124], [0.892, 5.997, 19.66], [6.138, 8.21, 15.475], [2.787, 6.29, 22.916], [9.235, 0.905, 21.676], [9.972, 9.983, 16.912], [3.368, 9.437, 19.069], [8.674, 9.622, 17.974], [6.033, 5.747, 20.363], [4.461, 8.433, 15.601], [6.586, 3.313, 20.266], [0.925, 10.029, 17.839], [6.661, 7.98, 17.078], [10.127, 8.765, 15.717], [8.134, 8.72, 22.084], [4.664, 1.127, 18.389], [5.547, 10.173, 17.905], [4.358, 5.283, 19.637], [7.972, 3.036, 19.264], [9.891, 6.373, 20.558], [7.044, 9.611, 14.635], [5.832, 2.257, 17.934], [6.433, 6.791, 14.63], [1.951, 4.969, 15.231], [0.813, 2.93, 14.657], [1.944, 7.495, 14.777], [1.066, 4.652, 21.252], [4.189, 3.968, 18.658], [9.986, 9.119, 20.338]]}, "structure_after_r2SCAN": {"cell_angstrom": [10.5, 10.5, 32.0], "elements": "O O O O O Si Si O O O O O O O Si O O Si O O O Si Si Si Si O O Si O O O Si O Si O O O O O O O Si O O O Si O Si O O Si Si O O Si O Si O O Si Si O O O Si O Si O O Si O Si O O O O Hf Hf O Hf Hf O O O O O O O O Hf O O Hf Hf O Hf O Hf Hf O O O Hf O Hf Hf O Hf O Hf O O O O Hf O Hf Hf O Hf O Hf O Hf O O O O O O O O O O O O O O O Hf Hf Hf O O O O O Tc Tc O O Tc O O O O O O O O O Tc O Tc Tc O O O O O Ba Ba O O O", "tags": "0001000011000001111000010111010011111001001001101011111011010011100111102112122122111112222121222111112112221121221212221112111222121122212121121111111111111111111111111111111", "positions_angstrom": [[8.595, 2.858, 5.405], [7.49, 2.323, 7.715], [4.572, 2.184, 8.0], [4.91, 6.342, 11.908], [8.938, 7.068, 8.656], [7.246, 3.088, 6.306], [4.482, 1.883, 6.41], [7.182, 4.684, 6.589], [7.908, 3.237, 11.989], [4.946, 0.091, 9.534], [0.291, 10.341, 8.07], [3.583, 8.041, 5.953], [9.866, 8.601, 6.363], [5.073, 6.066, 6.517], [10.054, 2.414, 6.007], [10.242, 4.704, 11.804], [2.197, 5.975, 12.144], [4.948, 1.701, 9.481], [3.792, 2.25, 10.47], [5.875, 2.416, 5.726], [7.478, 7.368, 6.555], [3.532, 6.531, 6.557], [8.811, 2.454, 8.637], [5.496, 7.785, 11.338], [6.568, 6.095, 7.092], [8.957, 3.703, 9.625], [2.596, 10.091, 10.699], [3.88, 2.372, 12.076], [2.935, 6.519, 8.078], [3.481, 4.976, 10.096], [10.207, 0.818, 5.669], [3.209, 9.513, 6.541], [3.642, 3.926, 12.506], [10.138, 8.931, 11.852], [0.67, 10.029, 12.448], [2.755, 1.361, 12.698], [9.002, 1.14, 9.559], [2.65, 5.409, 5.743], [6.499, 6.269, 8.713], [6.359, 2.206, 10.137], [4.184, 0.282, 6.165], [2.167, 3.931, 6.284], [1.023, 5.79, 9.816], [8.343, 9.506, 8.182], [10.048, 2.59, 7.617], [7.695, 6.722, 9.692], [5.419, 2.098, 12.564], [9.527, 10.202, 9.079], [8.067, 5.689, 10.86], [0.786, 3.398, 5.581], [3.618, 5.347, 11.678], [2.322, 10.232, 12.332], [9.894, 9.284, 10.308], [4.332, 8.214, 10.306], [0.744, 5.969, 11.424], [2.064, 4.099, 7.919], [3.703, 9.548, 9.653], [3.008, 9.231, 13.307], [1.741, 9.798, 5.945], [8.812, 4.287, 11.117], [8.673, 8.107, 7.387], [3.147, 9.31, 8.143], [0.105, 7.381, 11.85], [5.935, 8.858, 12.505], [7.312, 9.702, 12.801], [3.262, 2.797, 5.88], [2.335, 5.307, 8.99], [6.927, 7.858, 10.54], [7.436, 0.614, 12.043], [6.805, 2.062, 11.704], [8.714, 8.941, 12.619], [0.245, 10.005, 6.479], [4.407, 3.606, 26.025], [4.532, 5.255, 20.969], [5.933, 3.423, 22.458], [1.966, 3.605, 26.085], [1.369, 1.929, 21.653], [3.115, 5.354, 25.66], [9.615, 8.854, 24.071], [3.691, 8.983, 22.011], [0.527, 7.104, 24.561], [9.656, 10.609, 26.021], [5.858, 7.141, 22.486], [1.48, 1.668, 19.754], [1.264, 8.407, 18.235], [5.437, 10.461, 22.464], [3.031, 6.715, 19.235], [9.655, 3.609, 26.024], [7.214, 3.606, 26.078], [3.114, 1.854, 25.659], [6.895, 1.857, 24.26], [8.328, 4.212, 22.038], [8.361, 5.356, 25.652], [2.836, 5.235, 22.135], [1.966, 10.603, 26.084], [0.528, 3.606, 24.555], [9.618, 1.863, 24.067], [5.341, 9.181, 18.509], [4.759, 1.763, 21.715], [0.605, 3.787, 22.438], [0.836, 5.72, 17.982], [5.013, 7.385, 17.864], [3.114, 8.853, 25.661], [1.927, 8.851, 20.823], [9.953, 5.516, 21.698], [5.776, 7.107, 24.551], [6.891, 5.357, 24.261], [8.362, 8.855, 25.653], [4.902, 8.665, 20.46], [8.55, 10.923, 19.888], [4.367, 1.857, 24.073], [8.203, 6.689, 21.594], [7.215, 7.107, 26.076], [4.408, 10.609, 26.03], [10.442, 8.924, 21.659], [4.366, 8.86, 24.074], [1.846, 10.258, 19.311], [8.364, 1.857, 25.65], [1.643, 1.855, 24.269], [0.53, 10.604, 24.554], [10.82, 7.117, 22.545], [8.138, 2.307, 22.352], [8.277, 4.755, 17.336], [5.777, 3.606, 24.552], [9.594, 4.569, 19.733], [8.614, 2.214, 18.567], [3.133, 3.092, 21.923], [1.641, 5.357, 24.274], [1.968, 7.104, 26.092], [4.41, 7.107, 26.028], [0.652, 10.633, 22.489], [7.215, 10.607, 26.079], [3.641, 2.146, 16.837], [3.105, 11.017, 21.489], [9.612, 5.362, 24.068], [4.364, 5.36, 24.071], [9.656, 7.106, 26.032], [7.006, 1.464, 20.992], [1.643, 8.851, 24.272], [6.956, 8.306, 21.191], [5.776, 10.607, 24.555], [6.559, 5.343, 21.685], [7.104, 9.5, 19.483], [6.892, 8.857, 24.262], [1.25, 5.598, 14.964], [4.773, 2.052, 19.533], [9.878, 1.565, 15.46], [1.228, 6.831, 19.156], [6.429, 8.547, 15.413], [3.095, 7.133, 22.426], [9.589, 1.768, 21.178], [10.116, 10.668, 16.422], [3.648, 10.193, 18.459], [8.883, 10.441, 17.587], [6.398, 6.576, 19.928], [4.78, 8.904, 15.656], [6.905, 4.12, 19.764], [1.136, 10.904, 17.233], [7.15, 8.562, 16.95], [10.243, 9.284, 15.43], [8.488, 9.576, 21.59], [5.026, 1.893, 17.802], [5.903, 10.93, 17.388], [4.711, 6.018, 19.15], [8.313, 3.916, 18.786], [10.225, 7.273, 20.1], [7.194, 9.921, 14.44], [6.178, 3.009, 17.312], [6.698, 7.058, 14.692], [2.663, 5.456, 15.255], [1.747, 3.23, 15.105], [2.222, 7.915, 15.408], [1.407, 5.536, 20.734], [4.584, 4.698, 18.174], [10.303, 9.992, 19.84]]}, "run_times": ["melt and quench of 2 cells with the learned potential PET-MAD, 64 runs (175 atoms): 2,248 to 10,662 s each on 4 vCPUs (AMD EPYC, Intel Xeon).", "r²SCAN relaxation, 127 runs (175 atoms): 218 to 2,602 s each on 16 vCPUs (AMD EPYC, Intel Xeon).", "HSE06 single point, 2 runs (175 atoms): 895 to 1,028 s each on 16 vCPUs (AMD EPYC)."]}